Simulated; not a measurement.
{"material": "amorphous SiO₂/largely crystalline HfO₂ with an oxide layer of 75% Pm and 25% Ce", "family": "dipole layers between amorphous silica and largely crystalline hafnia", "design": {"dopant": "Ce", "codopant": "Pm", "share": 75}, "added_cations_1e14_per_cm2": {"Ce": 1.81, "Pm": 5.44}, "method": "Learned potentials made this structure. NEP89 quenched the two films, and PET-MAD relaxed them, and then, with every mass set to 25 u, melted the middle of the stack at 5000 K, held it at 3200 K for 4.5 ps, cooled it to 1400 K in 9 ps and then to 100 K, and relaxed it. r²SCAN in our DFT code at 500 eV (PAW, Γ point, dipole correction) then relaxed it for up to 12 steps, towards 0.12 eV/Å. Atoms tagged 0 stayed where the potentials put them, and those tagged 2 moved as one body. The undoped stacks' and crystalline oxides' values were calculated beforehand in our DFT code, with the same PAW files. A threshold shift is the vacuum step of a blank, which is the same stack with a layer of HfO₂, less this stack's. The learned potential is poor for open 4f shells, so it melted La in place of Pm, and only the DFT relaxation tells the two apart. There Pm is trivalent, with its 4f electrons held in the core, so their levels are left out of the gap.", "check_against_measurements": "This method missed its check: for six elements, differences between mean shifts were 0.32 V off, where 0.25 was allowed and predicting no change gives 0.44. That supports a large change's direction, and not its size. The other quantities are unchecked. No measured shift was compared for Ce. No measured shift was compared for Pm.", "limits": "There is no silicon channel, gate metal or fixed charge, and the layer was put at the interface by hand. The potentials have no explicit long-range electrostatics. PET-MAD's energies favour large dipoles more than r²SCAN's do, so it probably exaggerates differences between layers. The slab's free faces can set its gap. The melt's height is fixed by an assumed volume for each oxide, which the added thickness mostly repeats.", "note": "This is one small glass. Its step scatters from glass to glass by 0.6 to 1.2 V, depending on the layer, so only the mean of many is a prediction. A state's shares are as our DFT code divides it among the atoms, and another division would give other shares.", "caution": "Some of these results are doubtful; see the notes after them.", "zero_of_the_shifts": "The blank only adds HfO₂ to HfO₂, which should shift nothing, yet its vacuum step lies 0.26 ± 0.05 V from that of the stack with no layer, for an unknown cause. So the zero of these shifts is unsure by about that much, and those from the blank were mostly more negative than the measured ones.", "threshold_shift_of_all_cells_V": {"mean": -0.546, "standard_error": 0.064, "cells": 127, "mean_from_the_stack_with_no_layer": -0.279}, "r2SCAN": {"vacuum_step_hafnia_less_silica_eV": -0.619, "slab_gap_eV": 2.1, "highest_filled_state_shares": {"O": 0.95, "Si": 0.0, "Hf": 0.04, "Pm": 0.0, "Ce": 0.0}, "lowest_empty_state_shares": {"O": 0.05, "Si": 0.0, "Hf": 0.0, "Pm": 0.0, "Ce": 0.95}, "threshold_shift_V": -1.242, "largest_force_left_eV_per_angstrom": 0.368, "dopants": {"Ce": {"effective_coordination_number": 6.2, "oxygen_bond_angstrom": 2.266, "share_of_its_oxygens_on_Si": 0.0, "share_of_its_oxygens_on_Hf": 0.91}, "Pm": {"effective_coordination_number": 5.85, "oxygen_bond_angstrom": 2.38, "share_of_its_oxygens_on_Si": 0.38, "share_of_its_oxygens_on_Hf": 0.67}}, "Si_O_Si_bridges": 43, "oxygens_on_one_Si": 9, "O_O_bonds": 0}, "structure_from_the_learned_potentials": {"cell_angstrom": [10.5, 10.5, 29.0], "elements": "O O O O Si O Si O O O O O Si O O Si Si Si O Si Si O O O Si O Si O O Si O O O Si O O O O O Si Si O O Si O O O O O Si Si O O O O O O Si Si O Si O O O Si Si O O Si O O Si O Hf Hf O O O O O O O O O O O O Hf O O Hf Hf O O O Hf Hf O O Hf O Hf Hf O Hf Hf Hf Hf O O Hf O Hf O O O O O O O O O O Hf O O O O Hf Hf Hf Hf O O O O Hf O Hf O O Hf O O Pm O O Ce O O O O O O Pm O Pm Ce O Pm Pm O Pm O O", "tags": "010011110010000101000110111100010010000011101100100010111111000110101101212112222211122112221222111211121121112222121111211121222112122222212111111111111111111111111", "positions_angstrom": [[7.958, 3.794, 7.427], [6.197, 8.56, 9.818], [5.118, 6.359, 5.127], [9.864, 5.05, 5.876], [3.179, 9.037, 9.362], [0.787, 3.499, 9.728], [3.232, 2.884, 10.705], [8.137, 0.427, 9.999], [9.252, 0.925, 7.578], [0.346, 1.408, 5.445], [4.709, 2.828, 11.279], [6.62, 9.999, 7.441], [1.799, 3.466, 8.389], [5.679, 4.941, 7.216], [5.818, 0.955, 5.268], [1.326, 0.271, 10.943], [1.825, 1.175, 6.123], [5.187, 7.758, 10.838], [1.164, 7.209, 6.334], [4.845, 2.131, 5.818], [5.746, 4.946, 5.583], [6.473, 3.555, 9.517], [7.068, 1.922, 11.69], [1.703, 10.051, 6.128], [0.723, 4.064, 11.261], [4.656, 8.286, 12.261], [6.08, 5.64, 12.562], [6.87, 4.271, 12.132], [5.318, 7.782, 7.456], [0.31, 5.913, 6.908], [3.46, 8.271, 5.782], [2.304, 1.596, 10.83], [8.858, 8.914, 8.607], [5.643, 9.071, 8.39], [3.826, 7.646, 9.896], [2.117, 8.838, 8.207], [7.311, 4.863, 5.118], [4.976, 3.59, 5.066], [1.847, 2.175, 7.411], [2.095, 8.552, 6.608], [9.536, 7.567, 9.169], [0.955, 10.388, 12.439], [8.965, 0.586, 12.617], [9.296, 1.217, 5.949], [5.846, 6.314, 11.106], [3.23, 3.5, 9.194], [4.357, 10.012, 8.708], [9.771, 6.56, 7.933], [8.788, 6.893, 10.495], [6.4, 3.652, 7.9], [5.002, 7.804, 5.856], [8.697, 2.614, 5.373], [0.395, 7.85, 10.067], [8.28, 0.032, 5.399], [0.208, 0.25, 9.74], [6.781, 9.826, 12.15], [0.477, 5.632, 11.391], [9.27, 0.005, 8.943], [7.745, 0.435, 11.581], [10.382, 7.812, 12.747], [6.719, 10.214, 5.804], [3.318, 1.574, 5.545], [5.481, 2.404, 7.329], [2.452, 3.994, 11.762], [3.145, 4.516, 13.344], [8.514, 4.124, 5.93], [2.476, 9.633, 10.664], [6.064, 8.851, 5.179], [6.293, 3.164, 11.069], [9.357, 4.552, 15.436], [1.253, 4.799, 7.64], [10.2, 7.058, 11.37], [6.288, 2.457, 22.11], [8.722, 9.444, 19.774], [7.753, 2.455, 23.502], [10.107, 9.495, 18.245], [2.079, 9.58, 18.336], [1.035, 5.958, 22.113], [1.035, 9.462, 22.11], [1.038, 2.46, 22.119], [9.011, 9.47, 21.912], [3.799, 7.711, 23.869], [4.836, 0.629, 20.201], [2.382, 4.259, 19.584], [4.668, 9.28, 18.142], [6.605, 4.203, 23.932], [3.762, 9.472, 21.913], [0.799, 0.737, 18.557], [7.644, 7.648, 19.918], [3.797, 4.209, 23.879], [5.175, 7.706, 22.403], [7.757, 5.954, 23.501], [1.343, 9.446, 14.866], [1.36, 7.71, 23.922], [9.013, 2.458, 21.92], [5.169, 0.708, 22.402], [6.099, 4.231, 18.384], [7.331, 9.388, 18.143], [10.053, 4.239, 20.25], [10.419, 0.71, 22.404], [2.095, 1.529, 17.051], [6.168, 7.682, 18.436], [3.541, 9.447, 19.821], [6.61, 7.705, 23.928], [3.511, 5.889, 19.882], [10.016, 10.036, 14.055], [7.758, 9.459, 23.498], [3.435, 2.594, 19.894], [10.166, 7.709, 20.249], [10.15, 0.682, 20.288], [2.507, 5.958, 23.498], [6.284, 9.457, 22.113], [2.506, 2.459, 23.507], [9.045, 4.209, 23.876], [2.355, 7.545, 19.814], [1.353, 0.707, 23.931], [5.375, 4.104, 16.376], [7.382, 5.894, 18.056], [2.116, 7.37, 16.932], [8.583, 8.812, 14.798], [9.044, 0.707, 23.877], [7.656, 0.731, 19.914], [4.926, 4.217, 20.256], [8.841, 5.909, 19.74], [6.602, 0.708, 23.928], [2.63, 4.332, 16.676], [3.795, 0.71, 23.875], [1.357, 4.211, 23.934], [10.422, 7.71, 22.4], [8.738, 2.546, 19.779], [0.87, 7.821, 18.443], [10.421, 4.207, 22.408], [7.573, 4.244, 19.919], [9.012, 5.96, 21.916], [9.049, 7.711, 23.869], [3.765, 5.955, 21.916], [2.506, 9.462, 23.497], [3.762, 2.462, 21.921], [5.169, 4.204, 22.407], [2.292, 0.958, 19.912], [6.286, 5.953, 22.117], [3.807, 2.747, 16.228], [4.739, 6.01, 18.304], [4.893, 7.778, 20.255], [2.329, 8.208, 13.049], [3.289, 3.215, 14.264], [2.342, 5.794, 13.857], [2.976, 9.793, 16.26], [4.578, 2.571, 18.26], [4.637, 5.118, 13.104], [6.157, 7.494, 16.363], [4.656, 0.811, 16.076], [6.829, 6.489, 13.689], [9.843, 1.218, 15.02], [8.87, 2.83, 13.882], [10.377, 3.217, 12.263], [8.31, 6.611, 15.809], [6.128, 0.708, 18.253], [10.046, 2.309, 18.234], [6.222, 8.876, 14.113], [0.462, 4.122, 17.107], [10.065, 6.246, 18.018], [3.947, 6.198, 15.99], [3.908, 8.46, 14.851], [7.274, 2.556, 18.09]]}, "structure_after_r2SCAN": {"cell_angstrom": [10.5, 10.5, 29.0], "elements": "O O O O Si O Si O O O O O Si O O Si Si Si O Si Si O O O Si O Si O O Si O O O Si O O O O O Si Si O O Si O O O O O Si Si O O O O O O Si Si O Si O O O Si Si O O Si O O Si O Hf Hf O O O O O O O O O O O O Hf O O Hf Hf O O O Hf Hf O O Hf O Hf Hf O Hf Hf Hf Hf O O Hf O Hf O O O O O O O O O O Hf O O O O Hf Hf Hf Hf O O O O Hf O Hf O O Hf O O Pm O O Ce O O O O O O Pm O Pm Ce O Pm Pm O Pm O O", "tags": "010011110010000101000110111100010010000011101100100010111111000110101101212112222211122112221222111211121121112222121111211121222112122222212111111111111111111111111", "positions_angstrom": [[7.958, 3.794, 7.427], [6.177, 8.529, 9.805], [5.118, 6.359, 5.127], [9.864, 5.05, 5.876], [3.17, 9.055, 9.347], [0.712, 3.417, 9.644], [3.253, 2.865, 10.654], [8.1, 0.392, 10.009], [9.252, 0.925, 7.578], [0.346, 1.408, 5.445], [4.728, 2.789, 11.238], [6.62, 9.999, 7.441], [1.799, 3.466, 8.389], [5.679, 4.941, 7.216], [5.818, 0.955, 5.268], [1.306, 0.283, 10.976], [1.825, 1.175, 6.123], [5.118, 7.652, 10.694], [1.164, 7.209, 6.334], [4.845, 2.131, 5.818], [5.746, 4.946, 5.583], [6.487, 3.528, 9.503], [7.24, 2.028, 11.685], [1.703, 10.051, 6.128], [0.637, 3.928, 11.186], [4.561, 8.122, 12.119], [5.977, 5.649, 12.359], [6.835, 4.309, 12.086], [5.318, 7.782, 7.456], [0.31, 5.913, 6.908], [3.46, 8.271, 5.782], [2.307, 1.591, 10.837], [8.858, 8.914, 8.607], [5.643, 9.071, 8.39], [3.765, 7.612, 9.764], [2.117, 8.838, 8.207], [7.311, 4.863, 5.118], [4.976, 3.59, 5.066], [1.847, 2.175, 7.411], [2.095, 8.552, 6.608], [9.503, 7.553, 9.162], [0.958, 10.334, 12.469], [8.883, 0.401, 12.651], [9.296, 1.217, 5.949], [5.733, 6.181, 10.845], [3.242, 3.466, 9.141], [4.357, 10.012, 8.708], [9.771, 6.56, 7.933], [8.643, 6.902, 10.42], [6.4, 3.652, 7.9], [5.002, 7.804, 5.856], [8.697, 2.614, 5.373], [0.358, 7.683, 10.112], [8.28, 0.032, 5.399], [0.181, 0.239, 9.778], [6.486, 10.054, 12.097], [0.085, 5.405, 11.408], [9.249, 0.01, 8.958], [7.666, 0.456, 11.589], [10.2, 7.734, 12.68], [6.719, 10.214, 5.804], [3.318, 1.574, 5.545], [5.481, 2.404, 7.329], [2.389, 4.121, 11.475], [3.021, 4.634, 13.015], [8.514, 4.124, 5.93], [2.444, 9.621, 10.654], [6.064, 8.851, 5.179], [6.32, 3.163, 11.062], [9.168, 4.522, 15.188], [1.253, 4.799, 7.64], [10.013, 6.914, 11.345], [5.667, 2.736, 21.457], [8.137, 9.738, 19.139], [7.131, 2.734, 22.849], [9.519, 9.695, 17.636], [1.519, 9.66, 17.53], [0.414, 6.237, 21.46], [0.414, 9.741, 21.456], [0.416, 2.74, 21.466], [8.389, 9.75, 21.259], [3.178, 7.99, 23.215], [4.23, 0.911, 19.582], [1.782, 4.439, 18.928], [4.102, 9.558, 17.498], [5.984, 4.482, 23.279], [3.141, 9.751, 21.26], [0.17, 0.921, 17.662], [7.054, 7.933, 19.345], [3.176, 4.488, 23.226], [4.554, 7.985, 21.75], [7.136, 6.234, 22.848], [1.042, 8.941, 14.758], [0.739, 7.989, 23.268], [8.392, 2.738, 21.267], [4.548, 0.987, 21.749], [5.547, 4.473, 17.949], [6.767, 9.659, 17.537], [9.517, 4.549, 19.505], [9.798, 0.99, 21.751], [1.825, 1.652, 16.392], [5.613, 7.954, 17.88], [2.904, 9.726, 19.173], [5.989, 7.985, 23.275], [2.803, 6.227, 19.164], [9.789, 9.664, 14.022], [7.136, 9.738, 22.845], [2.834, 2.784, 19.265], [9.56, 7.96, 19.632], [9.574, 0.957, 19.548], [1.886, 6.237, 22.845], [5.663, 9.736, 21.46], [1.885, 2.738, 22.854], [8.424, 4.489, 23.222], [1.714, 8.003, 19.498], [0.732, 0.987, 23.278], [4.876, 4.456, 15.881], [6.842, 6.087, 17.558], [1.686, 6.68, 17.345], [8.266, 8.629, 14.666], [8.423, 0.986, 23.224], [7.079, 1.011, 19.306], [4.269, 4.48, 19.647], [8.207, 6.168, 19.155], [5.981, 0.987, 23.274], [2.14, 4.444, 15.949], [3.174, 0.99, 23.222], [0.735, 4.491, 23.28], [9.801, 7.99, 21.747], [8.241, 2.784, 19.094], [0.292, 8.053, 18.02], [9.8, 4.486, 21.754], [7.002, 4.457, 19.437], [8.391, 6.24, 21.263], [8.428, 7.991, 23.216], [3.143, 6.235, 21.263], [1.885, 9.742, 22.844], [3.141, 2.742, 21.268], [4.548, 4.483, 21.754], [1.695, 1.134, 19.077], [5.665, 6.233, 21.463], [3.433, 2.999, 15.703], [4.275, 6.247, 17.815], [4.275, 8.076, 19.591], [2.162, 8.219, 12.756], [3.041, 3.207, 13.723], [2.229, 5.943, 13.474], [2.666, 10.201, 15.657], [4.108, 2.817, 17.716], [4.535, 5.172, 12.91], [5.65, 7.568, 15.873], [4.425, 1.084, 15.57], [6.712, 6.607, 13.387], [9.886, 0.812, 15.19], [9.194, 2.596, 13.98], [10.544, 2.932, 12.237], [7.881, 6.464, 15.476], [5.584, 0.98, 17.67], [9.635, 2.626, 17.563], [5.929, 8.797, 13.885], [0.204, 4.649, 17.067], [9.416, 6.596, 17.402], [3.474, 6.369, 15.66], [3.603, 8.638, 14.5], [6.803, 2.846, 17.504]]}, "notes_on_the_results": {"known_limit": "Where our DFT code holds a lanthanide's 4f shell in the core, it uses pslibrary's PAW files with an added f projector. That projector was set by agreement with VASP, so a repeat in VASP isn't wholly independent. "}, "run_times": ["melt and quench of 2 cells with the learned potential PET-MAD, 64 runs (165 atoms): 2,588 to 6,067 s each on 4 vCPUs (AMD EPYC, Intel Xeon).", "r²SCAN relaxation in our DFT code, 128 runs (165 atoms): 529 to 2,604 s each on 16 vCPUs (AMD EPYC, Intel Xeon).", "HSE06 single point in our DFT code, 4 runs (165 atoms): 817 to 1,322 s each on 16 vCPUs (AMD EPYC, Intel Xeon)."]}